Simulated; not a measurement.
{"formula": "BaPd2Ag3", "space_group": "P6/mmm", "property": "Bader charges", "method": {"name": "r²SCAN, with Bader's analysis of the density", "program": "our DFT code", "known_error": "In our tests on over 100 crystals, our DFT code's and VASP's mean charges of an element differed by 0.01 e in the median, and by about 0.3 e at most, in perchlorates, where our DFT code's match a calculation with all the electrons."}, "notes": ["A Bader charge is not an oxidation state: in a salt it's usually smaller, and in an alloy it also counts how the atoms share the space.", "Our own script averages the atoms' charges, and gives any maximum of the density on a bond between two like atoms of a non-metal or metalloid to those atoms.", "Electrons between the atoms, as in an electride, count as an atom's unless the density has a maximum there."], "values": {"mean_charges_e": {"Ba": 1.3, "Pd": -0.43, "Ag": -0.15}, "mean_basin_volumes_Å3": {"Ba": 25.5, "Pd": 20.0, "Ag": 20.2}}, "structure": {"cell": {"a": 5.672, "c": 4.527}, "sites": [["Ba", "1a", 0, 0, 0], ["Pd", "2c", "1/3", "2/3", 0], ["Ag", "3g", 0.5, 0, 0.5]], "relaxed_in": "r²SCAN", "starting_structure": "a calculated one from the Open Quantum Materials Database"}, "ground_state": {"method": "r²SCAN", "program": "our DFT code", "energy_above_hull_meV_per_atom": 13, "magnetic_order": "none"}, "run_times": {"this_property": ["Our DFT code, r²SCAN single point with Bader charges (6 atoms, 891 k-points): 14 s on 4 vCPUs (AMD EPYC)."]}}